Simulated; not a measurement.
{"formula": "Mo2Mn4Al3C3", "space_group": "C2/c", "property": "orbital make-up of the electronic states", "method": {"name": "r²SCAN, with Löwdin's projections of the states", "program": "our DFT code", "known_error": "In our tests on 61 crystals, our DFT code and VASP agreed within 0.05 eV on a centre and 1 point on a share nine times in ten, but another choice of orbitals often changes a share by 10 to 60% of itself, and typically moves a centre by 0.1 eV, or by 0.3 for an early metal's d and 0.7 for a metal's p."}, "notes": ["Our DFT code projects the states on free atoms' orbitals, made orthogonal by Löwdin's method, and our own script averages over energy, so counts and shares are approximate.", "A shell's centre is the mean energy of the middle 80% of its filled states, over all its element's atoms, and its marks are the means around their 10% and 90% points. Its count includes its share of the bonds, so a formally empty shell has one too.", "Energies are from the Fermi level, and states are counted down to −12 eV, or −17 for Mo 4d, Al 3p and C 2p. A shell may have gaps between its marks, so its centre is a mean and needn't be a level. Weight in a distant band can pull a mark far out, and the centre too.", "Densities of states are of both spins, and are converged to about 5%, except beside narrow peaks and in dips. Those at the Fermi level are averaged over about 0.1 eV, so beside a steep edge they take in its tail.", "The rest of the states lies in shells that aren't named, such as most elements' outer s, or in no orbital, as between the atoms. Most metals' empty p shells aren't projected on, so their neighbours' counts and shares take in part of that weight.", "The remaining notes are on the crystal's structure and ground state.", "r²SCAN can give a metal moments that are too large, or that the real one lacks, and can choose the wrong order."], "caution": "The crystal's structure or ground state is in some doubt; see the notes after the results.", "structure": {"cell": {"a": 8.726, "b": 5.085, "c": 13.201, "beta": 102.7}, "sites": [["Mo", "8f", 0.0531, 0.0842, 0.905], ["Mn", "8f", 0.1108, 0.4168, 0.0849], ["Mn", "8f", 0.2224, 0.4166, 0.4152], ["Al", "4e", 0, 0.5366, 0.25], ["Al", "8f", 0.1899, 0.1094, 0.2501], ["C", "4c", 0.25, 0.25, 0], ["C", "8f", 0.0843, 0.2518, 0.4999]], "relaxed_in": "r²SCAN", "starting_structure": "a calculated one from the Open Quantum Materials Database"}, "values": {"filled_shells": {"Mo 4d": {"electrons_per_atom": 5.2, "centre_eV": -3.54, "lower_mark_eV": -8.0, "upper_mark_eV": -0.8}, "Mn 3d": {"electrons_per_atom": 5.6, "centre_eV": -2.71, "lower_mark_eV": -5.4, "upper_mark_eV": -0.7}, "Al 3p": {"electrons_per_atom": 2.3, "centre_eV": -3.88, "lower_mark_eV": -7.8, "upper_mark_eV": -1.3}, "C 2p": {"electrons_per_atom": 3.3, "centre_eV": -5.16, "lower_mark_eV": -7.0, "upper_mark_eV": -2.3}}, "states_at_the_fermi_level_per_eV_per_atom": 0.52, "mean_states_per_eV_per_atom_in_ranges_from_the_fermi_level": {"−1.5 to 0 eV": 0.58, "−0.3 to 0 eV": 0.35, "0 to 0.3 eV": 0.49, "0 to 1.5 eV": 0.53}, "shares_at_the_fermi_level_percent": {"Mn 3d": 49, "Mo 4d": 32, "Al 3p": 7, "C 2p": 5, "the rest": 7}, "states_at_the_fermi_level_per_eV_per_atom_of_its_element": {"Mo 4d": 1.02, "Mn 3d": 0.76, "Al 3p": 0.15, "C 2p": 0.11}}, "ground_state": {"method": "r²SCAN", "program": "our DFT code", "energy_above_hull_meV_per_atom": 67, "magnetic_order": "ferrimagnetic"}, "notes_on_the_results": {"notes": ["Within 1.5 eV of the Fermi level the density of states, per eV and atom and averaged over about 0.1 eV, is highest (0.80) at −1.30 eV. Within 1.5 eV of the Fermi level it is lowest (0.27) at −0.20 eV.", "The remaining notes are on the crystal's structure and ground state.", "Its opposed Mn moments are equal, as in an antiferromagnet, and it counts as ferrimagnetic only because no symmetry relates their sites.", "Against the structure on which the magnetic orders were first compared, the lowest one's relaxation strains the crystal by up to 1.1% and shifts atoms by up to 0.10 Å."]}, "run_times": {"this_property": ["Our DFT code, r²SCAN single point with density of states (24 atoms, 192 k-points, 1,125-point k-mesh for the density of states, spin-polarised): 4.8 min on 16 vCPUs (Intel Xeon)."]}}